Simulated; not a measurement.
{"formula": "Ti2V3Al3", "space_group": "Pmmm", "property": "magnetic moments under pressure", "method": {"name": "r²SCAN, from cells of slightly less and more volume with the shape and atoms relaxed, at 0 K", "program": "dft", "known_error": "In our tests of r²SCAN on three strongly magnetic metals, the net moment's fall with pressure was within 12% of the measured one in two of them, but three times too small in YFe₂, and in 29 crystals whose d ln m/d ln V was 1 or more, another meta-GGA found no magnetic order in half, and typically differed by a factor of two in the rest."}, "notes": ["The remaining notes are on the crystal's structure and ground state.", "r²SCAN can give a metal moments that are too large, or that the real one lacks, and can choose the wrong order."], "values": {"log_moment_slope_with_log_volume": 9.64, "hydrostatic_bulk_modulus_GPa": 115}, "structure": {"cell": {"a": 3.622, "b": 4.019, "c": 8.258}, "sites": [["Ti", "2q", 0, 0, 0.2467], ["V", "1e", 0, 0.5, 0], ["V", "2t", 0.5, 0.5, 0.2422], ["Al", "1b", 0.5, 0, 0], ["Al", "1d", 0.5, 0, 0.5], ["Al", "1g", 0, 0.5, 0.5]], "relaxed_in": "r²SCAN", "starting_structure": "a calculated one from the Alexandria database"}, "ground_state": {"method": "r²SCAN", "program": "dft", "energy_above_hull_meV_per_atom": 85, "magnetic_order": "antiferromagnetic"}, "notes_on_the_results": {"notes": ["With 2% less and more volume (steps of 0.02 in ln V), and the shape and atoms relaxed, in the same magnetic order, the pressure changes by +2.52 and −2.09 GPa, which is a bulk modulus of 115 GPa. Each 1% of volume changes a by 0.64%, b by 0.12% and c by 0.25%.", "The integral of the spin density's size, which is 0.48 μB per atom, changes by −19.52% when squeezed and by +19.04% when stretched, so d ln m/d ln V is 9.64."]}, "run_times": {"this_property": ["r²SCAN relaxation in a fixed cell, 8 runs (16 atoms, 392 k-points, spin-polarised): from 1.7 min (4 steps) to 2.8 min (5 steps) on 16 vCPUs (AMD EPYC), summing to 18 min."]}}